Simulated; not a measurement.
{"formula": "MnTiSe3", "space_group": "P2_1/m", "property": "altermagnetism and spin splitting", "method": {"name": "r²SCAN+rVV10", "program": "dft", "known_error": "Its classing of a given order agreed with a second analysis for all 137 antiferromagnets in our tests, so it is as sure as the calculated order and structure."}, "notes": ["In the calculated order, spins are parallel out to 3.67 Å, and opposed in all of the Mn–Ti pairs at 3.88 Å and in none of the Mn–Mn pairs at 3.96 Å. The real crystal's pattern can be another.", "The remaining notes are on the crystal's structure and ground state.", "Without a U, the gap in r²SCAN+rVV10 of a compound with moments on an open d shell can be several times too narrow.", "r²SCAN+rVV10 can choose the wrong magnetic order, or give one to a crystal that really has none."], "structure": {"cell": {"a": 6.441, "b": 3.667, "c": 9.453, "beta": 102.85}, "sites": [["Mn", "2e", 0.1368, 0.25, 0.1823], ["Ti", "2e", 0.3275, 0.25, 0.8036], ["Se", "2e", 0.5278, 0.25, 0.3259], ["Se", "2e", 0.7385, 0.25, 0.0038], ["Se", "2e", 0.9754, 0.25, 0.661]], "relaxed_in": "r²SCAN+rVV10", "starting_structure": "a calculated one from the Alexandria database"}, "values": {"is_altermagnet": false, "largest_spin_moment_within_a_sphere_μB": 4.22}, "ground_state": {"method": "r²SCAN+rVV10", "program": "dft", "energy_above_hull_meV_per_atom": 84, "magnetic_order": "antiferromagnetic"}, "notes_on_the_results": {"notes": ["It isn't an altermagnet, since a translation takes one spin's atoms to the other's, which makes the two spins' bands the same at every k-point. None of the orders that were searched is one."]}}